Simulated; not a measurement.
{"formula": "Pr2O2S", "space_group": "P-3m1", "property": "band gap", "method": {"name": "HSE06, without phonons or spin–orbit coupling", "program": "our DFT code", "known_error": "In our tests on six semiconductors with 4f electrons in the core, HSE06's gap was narrower than the measured one, mostly an edge of absorption, by 0.35 eV on average and by up to 0.6."}, "notes": ["Real 4f levels can lie within the gap, and absorb light below it.", "The remaining notes are on the crystal's structure and ground state.", "Pr is calculated as trivalent, with its 4f electrons held in the core, so their moment and levels are left out. Its PAW file is pslibrary's, regenerated with an added f projector that was set by agreement with VASP."], "structure": {"cell": {"a": 4.014, "c": 6.896}, "sites": [["Pr", "2d", "1/3", "2/3", 0.2803], ["O", "2d", "1/3", "2/3", 0.629], ["S", "1a", 0, 0, 0]], "relaxed_in": "r²SCAN", "starting_structure": "a calculated one from the Materials Project"}, "values": {"band_gap_eV": 3.93, "gap_type": "indirect", "valence_top_at": "A", "conduction_bottom_at": "K", "least_direct_gap_eV": 4.52, "least_direct_gap_at": "Γ"}, "ground_state": {"method": "r²SCAN", "program": "our DFT code", "energy_above_hull_meV_per_atom": 0, "band_gap_eV": 3.2, "magnetic_order_without_4f_moments": "none"}, "run_times": {"this_property": ["Our DFT code, HSE06 single point with band energies (5 atoms, 75 k-points, bands at 3 k-points): 18 s on 16 vCPUs (AMD EPYC)."]}}